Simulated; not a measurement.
{"formula": "Ca2InO3F", "space_group": "P4/nmm", "property": "refractive index and optical absorption", "method": {"name": "r²SCAN by independent particles, moved to HSE06's gap, without excitons, local fields, phonons or spin–orbit coupling", "program": "dft", "known_error": "In our tests on 54 crystals with direct gaps over 1.2 eV, it missed the refractive index measured below the gap by 3% on average, while Abbe numbers were about a quarter too high, and absorption near the edge was often only half the measured."}, "notes": ["The onsets share the error of HSE06's gap. In our tests on 31 oxides and halides of Zn, Cd, Ga, In, Ge, Sn or Sb, HSE06's gap was nearly always narrower than the measured one, by 0.55 eV on average.", "The remaining notes are on the crystal's structure and ground state.", "The gap in r²SCAN is typically 20 to 30% too narrow, by our tests."], "structure": {"origin_choice": 2, "cell": {"a": 4.066, "c": 12.291}, "sites": [["Ca", "2c", 0.25, 0.25, 0.1004], ["Ca", "2c", 0.25, 0.25, 0.3775], ["In", "2c", 0.25, 0.25, 0.7568], ["O", "2c", 0.25, 0.25, 0.9268], ["O", "4f", 0.75, 0.25, 0.2712], ["F", "2c", 0.25, 0.25, 0.5573]], "relaxed_in": "r²SCAN", "starting_structure": "a calculated one from the Open Quantum Materials Database"}, "values": {"refractive_index_at_long_wavelengths": 1.78, "electronic_permittivity": 3.16, "refractive_index_at_589_nm": 1.81, "refractive_index_at_589_nm_by_polarisation": {"across c": 1.8, "along c": 1.82}, "birefringence_at_long_wavelengths": 0.018, "birefringence_at_589_nm": 0.016, "abbe_number": 36, "onset_of_direct_absorption_at_1_per_μm_eV": 4.69, "onset_above_band_gap_eV": 1.05, "onset_of_direct_absorption_at_10_per_μm_eV": 5.62, "direct_absorption_at_589_nm_per_μm": 0, "efficiency_of_an_ideal_solar_cell_0.5_μm_thick_by_direct_absorption_percent": 0.0}, "ground_state": {"method": "r²SCAN", "program": "dft", "energy_above_hull_meV_per_atom": 210, "magnetic_order": "none"}, "notes_on_the_results": {"notes": ["Every transition is moved up by 0.87 eV, which makes the least direct gap 4.67 eV, as in HSE06. The band gap in HSE06 is 3.64 eV, and without phonons nothing is absorbed between the two.", "The transition across r²SCAN's least direct gap, at Γ, is allowed: its Kane energy 2|p|²/m is 2.98 eV, as a mean over polarisations (4.5 across c and 0.00 along c). That is summed over the 2 transitions within about 0.03 eV of the lowest.", "Some polarisation reaches 1 per μm at 4.68 eV, and at 5.00 eV all of them do, a spread of 0.33 eV. By axis, it is first reached at 4.68 eV across c and 5.00 eV along c.", "Up to 12 eV, the mean ε₂, smoothed by 0.1 eV, has peaks of 4.7 at 7.9 eV and 2.8 at 10.8 eV."]}, "run_times": {"this_property": ["HSE06 single point with band energies (14 atoms, 50 k-points, bands at 2 k-points): 23 s on 16 vCPUs (Intel Xeon).", "r²SCAN single point with independent-particle optics (14 atoms, 100 k-points, 50-point k-mesh for the optics, 122 bands, k·p interpolation between the k-points): 59 s on 4 vCPUs (Intel Xeon).", "r²SCAN single point with independent-particle optics (14 atoms, 100 k-points, 1 k-point for the optics, 45 empty bands): 15 s on 4 vCPUs (Intel Xeon).", "Together these used 11 vCPU-minutes."]}}